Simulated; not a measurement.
{"material": "amorphous Al₅₄B₂₆Si₂₀ oxide", "nominal_atomic_percent": {"Al": 20.77, "B": 10.0, "O": 61.54, "Si": 7.69}, "how_its_cells_were_made": "The learned potential PET-MAD-S 1.6 cooled 6 melts of about 100 atoms (starting temperature 3300 to 4400 K) at 92 to 120 K/ps, with its pressure corrected to DFT's, to 45% of their starting temperature, and then to 300 K in a few ps. VASP, in r²SCAN+rVV10 without spin, then relaxed each glass's atoms and volume at 0 K. Springs kept the hot anions from pairing. So fast a quench leaves more disorder than a real glass has, and the composition may really crystallise or unmix.", "cell": "Number 3 of 6. One cell's values scatter about the glass's.", "atoms_in_the_cell": {"Al": 20, "B": 10, "O": 59, "Si": 7}, "structure": {"method": "A learned potential's quench, last relaxed in r²SCAN+rVV10 by our DFT code.", "cubic_cell_side_angstrom": 10.444, "positions_angstrom": {"Al": [[7.21, 0.57, 6.98], [9.39, 6.78, 9.93], [6.95, 3.54, 3.29], [3.08, 8.56, 5.89], [5.78, 7.4, 10.17], [1.08, 2.59, 2.96], [7.73, 9.11, 0.92], [9.2, 2.59, 7.86], [5.05, 1.62, 4.72], [9.82, 3.68, 4.65], [3.96, 4.11, 3.18], [1.94, 7.51, 8.83], [8.32, 6.08, 4.85], [1.93, 5.73, 4.08], [10.02, 0.79, 5.5], [7.4, 6.71, 2.47], [9.9, 1.22, 0.19], [4.45, 6.78, 7.29], [2.28, 1.01, 1.09], [4.86, 9.61, 2.2]], "B": [[4.95, 4.51, 7.52], [6.45, 8.8, 8.38], [10.22, 8.97, 9.84], [1.57, 8.69, 3.99], [1.86, 4.86, 8.83], [2.52, 2.35, 8.98], [7.36, 0.9, 1.8], [3.11, 0.58, 3.88], [3.43, 9.0, 0.34], [0.49, 4.59, 6.6]], "O": [[1.05, 0.29, 6.25], [4.64, 8.44, 0.61], [8.12, 4.13, 4.5], [8.88, 1.22, 6.8], [0.68, 1.73, 1.36], [9.88, 5.59, 0.61], [6.28, 1.31, 5.77], [6.03, 5.45, 7.34], [8.46, 0.5, 1.03], [2.42, 1.34, 2.89], [3.82, 5.1, 7.17], [6.9, 9.33, 7.25], [2.56, 8.74, 9.85], [4.29, 3.94, 1.5], [2.28, 3.91, 3.56], [2.19, 5.96, 9.53], [8.02, 6.25, 9.01], [5.43, 7.77, 8.41], [2.19, 3.64, 9.29], [0.16, 10.22, 9.86], [0.42, 8.92, 3.36], [9.25, 8.42, 0.22], [10.07, 3.51, 6.6], [6.43, 10.29, 1.69], [3.49, 9.99, 6.8], [3.22, 9.97, 1.34], [6.85, 9.01, 9.67], [9.0, 10.22, 4.56], [8.22, 8.51, 2.68], [1.98, 7.56, 4.71], [0.19, 7.86, 9.02], [4.65, 7.57, 5.67], [3.24, 1.44, 5.14], [1.05, 5.11, 7.69], [7.01, 7.39, 0.97], [0.09, 2.09, 4.4], [9.71, 2.39, 9.44], [6.91, 1.33, 8.57], [9.13, 7.62, 4.97], [2.8, 7.53, 7.32], [3.92, 5.79, 3.9], [4.96, 8.15, 3.15], [2.55, 1.99, 7.64], [6.65, 4.86, 2.04], [0.62, 5.03, 5.26], [6.33, 3.25, 10.39], [4.52, 0.42, 3.5], [7.73, 3.72, 8.13], [8.91, 6.0, 3.01], [7.26, 2.01, 2.52], [2.83, 1.49, 9.98], [8.51, 5.7, 6.52], [5.35, 5.7, 10.21], [5.15, 3.28, 8.02], [10.25, 3.91, 2.79], [6.61, 6.47, 4.14], [5.29, 3.25, 4.0], [1.1, 6.18, 2.63], [2.59, 9.66, 4.23]], "Si": [[10.21, 5.44, 2.16], [5.6, 4.48, 0.76], [5.04, 6.99, 4.2], [2.54, 0.8, 6.57], [7.63, 5.36, 7.76], [6.47, 2.81, 8.86], [9.27, 8.8, 3.9]]}}, "density": {"method": "The volume that VASP's r²SCAN+rVV10 gave after the learned potential's quench.", "known_error": "It was 4% from the measured density (root mean square) in 45 oxide glasses and dense films.", "g_per_cm3": 2.61}, "thermal_conductivity": {"method": "Calculated by the harmonic theory of Allen and Feldman, in r²SCAN+rVV10 without spin, by our plane-wave PAW DFT code. That relaxed the cell's atoms again at its volume, to 0.003 eV/Å, and found its force constants by perturbation theory, at 500 eV and Γ. They were interpolated to 4×4×4 wavevectors, with the long-ranged forces of the Born charges. A mode's diffusivity sums its couplings to the others by the heat flux, and we gave that sum's delta function a Gaussian's standard deviation of 1.7 meV, which is four spacings of the lower half of the modes. The modes have Bose–Einstein statistics, and the structure is frozen at every temperature. Anharmonicity, the long free paths of sound waves, any electrons' heat and a film's interfaces are left out.", "known_error": "It usually reads low, and it failed its check on films. For about 55 bulk oxide glasses at room temperature, it gave a median 0.8 of the measured value, and 0.65 to 1.1 for eight in ten. About a quarter of those were measured as diffusivities, which we multiplied by our own heat capacities. For 19 oxide and nitride films the median was 0.8 too, but that range was 0.5 to 1.6, and it predicted the changes between one laboratory's films no better than assuming none. In–Zn and In–Ga–Zn oxides read 0.45 to 0.75, and no oxide of Hf or Zr could be checked. Other temperatures are nearly unchecked, and the cold values can be much lower still, as Si₃N₄'s was at 100 K.", "at_300_k_w_per_m_k": 0.956, "along_x_y_and_z_at_300_k_w_per_m_k": [0.894, 1.03, 0.945], "by_temperature_w_per_m_k": {"100 K": 0.422, "150 K": 0.624, "200 K": 0.771, "250 K": 0.878, "300 K": 0.956, "400 K": 1.06, "500 K": 1.12, "600 K": 1.16}}, "dielectric_response": {"method": "Perturbation theory in r²SCAN+rVV10 by our DFT code, on a shifted 2×2×2 mesh, with the ions' part from the harmonic modes at Γ. One soft mode can dominate that part in a cell.", "known_error": "These weren't themselves checked against measurements. In 356 oxide cells both constants were a median 2% above those of a method in VASP, whose static constant erred by about 25% against measured oxides. That one was 1.6 to 1.8 times too high for five of nine films with much La or Zr, and only 0.4 to 0.6 of the four highest measured constants, those of Nb₂O₅, SrTa₂O₆, LaLuO₃ and a bismuth borate.", "electronic_dielectric_constant": 2.48, "static_dielectric_constant": 5.71, "mean_born_charges_e": {"Al": 2.77, "B": 2.22, "O": -1.68, "Si": 3.11}}, "run_times": ["r²SCAN+rVV10 relaxation, perturbation theory with a field and Allen–Feldman sums in our DFT code (96 atoms): 319 s on 16 vCPUs (AMD EPYC)."]}